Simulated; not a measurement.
{"formula": "BaSnS2", "space_group": "Pnma", "property": "refractive index and optical absorption", "method": {"name": "r²SCAN+rVV10 by independent particles, moved to HSE06's gap, without excitons, local fields, phonons or spin–orbit coupling", "program": "dft", "known_error": "In our tests on 54 crystals with direct gaps over 1.2 eV, it missed the refractive index measured below the gap by 3% on average, while Abbe numbers were about a quarter too high, and absorption near the edge was often only half the measured."}, "notes": ["The onsets share the error of HSE06's gap. In our tests on 150 semiconductors to which it gave 1 to 4 eV, HSE06 missed the measured gap by 0.3 eV on average, and was up to about 1 eV too narrow in ionic ones.", "The remaining notes are on the crystal's structure and ground state.", "The gap in r²SCAN+rVV10 is typically 20 to 30% too narrow, by our tests."], "caution": "Some of these results are doubtful; see the notes after them.", "values": {"refractive_index_at_long_wavelengths": 2.53, "electronic_permittivity": 6.38, "refractive_index_at_589_nm": 2.92, "refractive_index_at_589_nm_by_polarisation": {"along a": 2.98, "along b": 2.87, "along c": 2.92}, "birefringence_at_long_wavelengths": 0.06, "birefringence_at_589_nm": 0.105, "abbe_number": null, "onset_of_direct_absorption_at_1_per_μm_eV": 2.04, "onset_above_band_gap_eV": 0.14, "onset_of_direct_absorption_at_10_per_μm_eV": 2.63, "direct_absorption_at_589_nm_per_μm": 1.8, "efficiency_of_an_ideal_solar_cell_0.5_μm_thick_by_direct_absorption_percent": 20.0}, "structure": {"cell": {"a": 8.199, "b": 4.01, "c": 14.513}, "sites": [["Ba", "4c", 0.0901, 0.25, 0.1574], ["Sn", "4c", 0.3515, 0.25, 0.9146], ["S", "4c", 0.1782, 0.25, 0.7694], ["S", "4c", 0.3087, 0.25, 0.4929]], "relaxed_in": "r²SCAN+rVV10", "starting_structure": "a calculated one from the Open Quantum Materials Database"}, "ground_state": {"method": "r²SCAN+rVV10", "program": "dft", "energy_above_hull_meV_per_atom": 59, "magnetic_order": "none"}, "notes_on_the_results": {"notes": ["Every transition is moved up by 0.38 eV, which makes the least direct gap 1.95 eV, as in HSE06. The band gap in HSE06 is 1.90 eV, and without phonons nothing is absorbed between the two.", "The transition across r²SCAN+rVV10's least direct gap, at Γ, is forbidden or nearly so: its Kane energy 2|p|²/m is under 0.01 eV. The first transition at that point whose mean Kane energy is 1 eV or more lies 0.48 eV higher.", "Some polarisation reaches 1 per μm at 2.01 eV, and at 2.38 eV all of them do, a spread of 0.38 eV. By axis, it is first reached at 2.01 eV along a, 2.38 eV along b and 2.16 eV along c.", "Up to 9 eV, the mean ε₂, smoothed by 0.1 eV, has peaks of 4.9 at 2.9 eV and 8.4 at 5.8 eV.", "Light of 589 nm lies above the direct gap, so the index there is the real part of a complex one, which we haven't tested and which can change fast with the wavelength. The mean index rises by 0.3894 from 656 to 486 nm, for an Abbe number of 4.9, which doesn't count, since the crystal absorbs at or near those wavelengths.", "Sunlight (AM1.5G) offers 16.8 mA/cm² above the band gap of 1.90 eV, of which a film 500 nm thick on a mirror, with no reflection at its front, absorbs 13.6. With only the radiative loss of a perfect absorber with that gap, a film's efficiency would be 20.0%.", "The remaining notes are on the crystal's structure and ground state.", "The crystal lies 59 meV per atom above another structure of this formula, a measured one (COD 2106986) in space group P2_1/c."]}, "run_times": {"this_property": ["HSE06 single point with band energies (16 atoms, 30 k-points, bands at 7 k-points): 28 s on 32 vCPUs (Intel Xeon).", "r²SCAN+rVV10 single point with independent-particle optics (16 atoms, 36 k-points, 18-point k-mesh for the optics, 176 bands, k·p interpolation between the k-points): 1.9 min on 4 vCPUs (Intel Xeon).", "r²SCAN+rVV10 single point with independent-particle optics (16 atoms, 36 k-points, 1 k-point for the optics, 51 empty bands): 50 s on 4 vCPUs (Intel Xeon).", "Together these used 26 vCPU-minutes."]}}